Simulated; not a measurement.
{"formula": "Ca2TiVO6", "space_group": "C2/m", "property": "band gap and magnetic moments under pressure", "method": {"name": "r²SCAN+U (U = 1.4 eV on Ti and 1 eV on V), from cells of slightly less and more volume with the shape and atoms relaxed, at 0 K", "program": "dft", "known_error": "In our tests of r²SCAN on nine mostly stiff crystals without moments, the gap's dE/d ln V was on average 1.0 eV from the measured one and its dE/dP 7 meV per GPa, though a soft crystal's error per GPa can be many times that, and those tests say nothing of a magnet's slopes."}, "notes": ["The remaining notes are on the crystal's structure and ground state.", "r²SCAN+U can choose the wrong magnetic order, or give one to a crystal that really has none.", "A U can give moments to a compound with one d electron that really has none, as it does the metal SrVO₃, and VO₂, whose ions really pair."], "structure": {"cell": {"a": 9.222, "b": 5.422, "c": 5.431, "beta": 125.8}, "sites": [["Ca", "4i", 0.2499, 0, 0.7628], ["Ti", "2a", 0, 0, 0], ["V", "2d", 0, 0.5, 0.5], ["O", "4i", 0.2576, 0, 0.3388], ["O", "8j", 0.0447, 0.2493, 0.7963]], "relaxed_in": "r²SCAN+U (U = 1.4 eV on Ti and 1 eV on V)", "starting_structure": "a calculated one from the Alexandria database"}, "values": {"gap_slope_with_pressure_meV_per_GPa": -8.7, "gap_slope_with_log_volume_eV": 1.66, "least_direct_gap_slope_with_log_volume_eV": 1.23, "log_moment_slope_with_log_volume": 0.51, "hydrostatic_bulk_modulus_GPa": 190}, "ground_state": {"method": "r²SCAN+U", "program": "dft", "energy_above_hull_meV_per_atom": 17, "band_gap_eV": 0.73, "magnetic_order": "antiferromagnetic"}, "notes_on_the_results": {"notes": ["With 2% less and more volume (steps of 0.02 in ln V), and the shape and atoms relaxed, in the same magnetic order, the pressure changes by +3.96 and −3.63 GPa, which is a bulk modulus of 190 GPa. Each 1% of volume changes a by 0.30%, b by 0.38% and c by 0.28%, and the angles too.", "The r²SCAN+U gap changes by −33 meV when squeezed and by +34 meV when stretched, so dE/d ln V is 1.66 eV and dE/dP is −8.7 meV per GPa.", "The least direct gap changes by −23 meV when squeezed and by +26 meV when stretched, so its dE/d ln V is 1.23 eV and its dE/dP is −6.5 meV per GPa.", "The integral of the spin density's size, which is 0.12 μB per atom, changes by −0.99% when squeezed and by +1.05% when stretched, so d ln m/d ln V is 0.51.", "The remaining notes are on the crystal's structure and ground state.", "Another structure of this formula, one from Alexandria in space group P2_1/c, lies 11 meV per atom below the crystal."]}, "run_times": {"this_property": ["r²SCAN+U relaxation in a fixed cell, 9 runs (20 atoms, 192 k-points, spin-polarised): from 18 s (1 step) to 2.9 min (5 steps) on 16 vCPUs, summing to 11 min.", "r²SCAN+U single point with band energies, 3 runs (20 atoms, 192 k-points, spin-polarised): from 19 s to 28 s (both of those: bands at 94 k-points) on 16 vCPUs (AMD EPYC), summing to 71 s.", "Together these used 3.2 vCPU-hours."]}}